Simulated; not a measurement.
{"formula": "Co2TiGa", "space_group": "Fm-3m", "property": "relaxed structure and ground state", "method": {"name": "r²SCAN", "program": "VASP 6.6.1", "in_general": "The crystal is relaxed with density functional theory in VASP, a plane-wave PAW code, using r²SCAN, a meta-GGA functional, with spin. DFT starts from a learned potential's guess (PET-MAD or PET-OMat) where that lies near the starting structure, and from the starting structure too where the guess goes far. A few collinear magnetic orders are tried wherever a moment survives, and the relaxation keeps the starting symmetry unless such an order lowers it. All this is at 0 K, for perfectly ordered crystals, without zero-point energy, spin–orbit coupling, a Hubbard U or long-range dispersion forces. VASP gives the energies, forces and stresses, and our own optimiser moves the atoms and the cell, with the stress corrected for the finite cutoff.", "caveats": ["In our tests r²SCAN made most magnetic metals' net moments too large, a few by over half. A weak moment can be several times too large, and even a large one may not be real.", "r²SCAN puts the magnetic metals Cr, Fe and Co too low in energy beside many of their compounds, so one that has been made can seem unstable, most of all where that element is among its competing phases. In our tests, the formation energies of CoSb, Co₂P, Zr₂Co, HfCo₂, FeGe, FeSi and Cr₃Si lay about 0.1 to 0.2 eV per atom above measured ones, but those of Pt's alloys with Cr or Fe (CrPt₃, FePt, FePt₃ and Fe₃Pt) lay about as far below."]}, "notes": ["r²SCAN puts the magnetic metals Cr, Fe and Co too low in energy beside many of their compounds, so one that has been made can seem unstable, most of all where that element is among its competing phases. In our tests, the formation energies of CoSb, Co₂P, Zr₂Co, HfCo₂, FeGe, FeSi and Cr₃Si lay about 0.1 to 0.2 eV per atom above measured ones, but those of Pt's alloys with Cr or Fe (CrPt₃, FePt, FePt₃ and Fe₃Pt) lay about as far below.", "In our tests r²SCAN made most magnetic metals' net moments too large, a few by over half. A weak moment can be several times too large, and even a large one may not be real."], "structure": {"cell": {"a": 5.816}, "sites": [["Co", "8c", 0.25, 0.25, 0.25], ["Ti", "4a", 0, 0, 0], ["Ga", "4b", 0.5, 0.5, 0.5]], "relaxed_in": "r²SCAN", "starting_structure": "a measured one from the Crystallography Open Database", "before_relaxation": {"space_group": "Fm-3m", "cell": {"a": 5.848}, "sites": [["Co", "8c", 0.25, 0.25, 0.25], ["Ti", "4a", 0, 0, 0], ["Ga", "4b", 0.5, 0.5, 0.5]]}}, "values": {"volume_Å3_per_atom": 12.29, "density_g_per_cm3": 7.95, "formation_energy_eV_per_atom": -0.509, "cohesive_energy_eV_per_atom": 4.73, "band_gap_eV": 0.0, "magnetic_order": "antiferromagnetic", "net_spin_moment_μB_per_formula_unit": 0.0, "largest_atomic_spin_moment_μB": 1.19}, "measured": ["Measured at an unlisted temperature: a = 5.848 Å (Ooiwa, Journal of the Physical Society of Japan 54, 1581, 1985; COD 1525031). The relaxed volume is 1.6% smaller."], "notes_on_the_results": {"notes": ["Relaxed Co₂TiGa: space group Fm-3m, 4 atoms in the primitive cell, 12.29 Å³ per atom, 7.95 g/cm³", "Neighbours: Co has 4 Ti at 2.52 Å, 4 Ga at 2.52 Å and 6 Co at 2.91 Å. Ti has 8 Co at 2.52 Å and 6 Ga at 2.91 Å. Ga has 8 Co at 2.52 Å and 6 Ti at 2.91 Å.", "Formation energy: −0.509 eV per atom, from ferromagnetic fcc Co (space group Fm-3m, lower in r²SCAN than its usual form), ω-Ti (space group P6/mmm, lower in r²SCAN than its usual form) and α-Ga (space group Cmce).", "Cohesive energy: 4.73 eV per atom, from free atoms. The elements' own are Co 4.70, Ti 4.67, Ga 2.84. These all leave out spin–orbit coupling, which usually lowers a free atom's energy more than a bound one's, and so would probably lower the crystal's cohesive energy by up to about 0.08 eV per atom.", "Magnetism: antiferromagnetic, with no net moment. Spins are opposed in 1/3 of the Co–Co pairs at 2.91 Å and in 2/3 at 4.11 Å. The spins form alternating (100) layers, 2.9 Å apart. The moments within atomic spheres, whose radii are about 0.4 of each atom's shortest bond and so grow with it, are Co ±1.19 μB.", "This is the lowest state found from nine collinear starts. On the structure relaxed from parallel spins, rougher runs with fewer k-points give the states these energies in meV per Co, by the share of pairs that are opposed: this order (1/3 of Co–Co at 2.90 Å), −26; parallel (0.8 μB on Co and 0.3 μB on Ti), 0; half of Co–Co at 2.90 Å, +45. With each relaxed and with the full k-points, this state lies 43 meV per Co below parallel spins. The list leaves out further states, from +67 up.", "This order strains the crystal by up to 2.5%, which is averaged out in the structure above.", "Band gap (r²SCAN): none, so it is a metal. Its electrons could fill whole bands, but these overlap the next by at least 1.99 eV. The density of states at the Fermi level, averaged over about 0.1 eV, is 0.26 per eV per atom."]}, "run_times": {"this_calculation": ["VASP, r²SCAN single point, 11 runs (light settings): from 53 s (4 atoms, 8×8×8 k-mesh) to 48 min (8 atoms, 256 k-points, spin-polarised) on 4 vCPUs (AMD EPYC), summing to 2.0 h.", "VASP, r²SCAN single point (8 atoms, 490 k-points, spin-polarised): 7.2 min on 16 vCPUs (AMD EPYC).", "The learned potential PET-OMat, finite-difference Hessian to precondition DFT's relaxation, 3 runs: from 8 s (4 atoms) to 10 s (8 atoms) on 4 vCPUs (AMD EPYC), summing to 27 s.", "VASP, r²SCAN relaxation (4 atoms, 432 k-points, spin-polarised, 2 steps): 3.8 min on 4 vCPUs (AMD EPYC).", "VASP, r²SCAN relaxation, 2 runs (spin-polarised): 3.8 min (4 atoms, 13×13×13 k-mesh, 2 steps) and 18 min (8 atoms, 192 k-points, 5 steps) on 16 vCPUs (AMD EPYC).", "VASP, r²SCAN single point with band energies (8 atoms, 490 k-points, bands at 138 k-points, spin-polarised): 19 min on 16 vCPUs (AMD EPYC).", "Together these used 21 vCPU-hours."]}}